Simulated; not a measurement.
{"formula": "BiB3O6", "space_group": "C2", "property": "the elastic constants, and the bulk, shear and Young's moduli", "method": {"name": "small strains, starting from the crystal as relaxed in revPBE+D3", "program": "our DFT code", "run_in": "revPBE+D3", "as_run": ["Our DFT code strained the relaxed crystal, in revPBE+D3."], "by_quantity": ["bulk modulus: revPBE+D3, Hill's mean"], "in_general": "The cell is strained slightly along each independent direction, its atoms are relaxed, and the elastic constants are read from the stresses, in the ground state's own method and magnetic order. The moduli are Hill's means for a dense polycrystal at 0 K. They say how a perfect crystal gives at first, and nothing of when it yields or breaks. Our DFT code, VASP or ABINIT gives the forces and stresses, and our own scripts fit the constants to them. Outside our DFT code they also relax the atoms, and they correct VASP's stress for its cutoff."}, "notes": ["Our DFT code strained the relaxed crystal, in revPBE+D3."], "caution": "Some of these results are doubtful; see the notes after them.", "structure": {"cell": {"a": 7.262, "b": 4.881, "c": 6.536, "beta": 104.88}, "sites": [["Bi", "2a", 0, 0, 0], ["B", "2b", 0, 0.6835, 0.5], ["B", "4c", 0.2481, 0.5372, 0.3056], ["O", "4c", 0.0925, 0.8676, 0.6824], ["O", "4c", 0.1421, 0.5083, 0.4467], ["O", "4c", 0.2102, 0.6935, 0.1243]], "relaxed_in": "revPBE+D3", "starting_structure": "a measured one from the Crystallography Open Database"}, "values": {"bulk_modulus_in_GPa": 48, "shear_modulus_in_GPa": 32, "Young's_modulus_in_GPa": 79}, "notes_on_the_results": {"notes": ["Elastic constants in GPa (atoms relaxed under strains of about 1%, x along a and y in the plane of a and b): C₁₁ = 223, C₁₂ = 62.3, C₁₃ = 66.7, C₂₂ = 40.3, C₂₃ = 7.7, C₃₃ = 125, C₄₄ = 19.9, C₅₅ = 79.8, C₆₆ = 72.2, C₁₅ = −61.8, C₂₅ = 11.9, C₃₅ = −53.8, C₄₆ = −2.9.", "A polycrystal, by Hill's mean: bulk modulus 47.5 GPa, shear modulus 32.2 GPa, Young's modulus 78.8 GPa, Poisson's ratio 0.22. The crystal is so anisotropic that the mean is only a rough guide, since Reuss's and Voigt's bounds put the bulk modulus between 21.6 and 73.5 GPa and the shear modulus between 13.3 and 51.1 GPa."]}, "run_times": {"this_calculation": ["Our DFT code, revPBE+D3 relaxation in a fixed cell for the elastic constants, 5 runs (10 atoms, 180 k-points): from 14 s (3 steps) to 32 s (8 steps) on 4 vCPUs (AMD EPYC), summing to 2.0 min.", "Our DFT code, revPBE+D3 relaxation in a fixed cell for the elastic constants, 4 runs (10 atoms, 180 k-points): from 22 s to 26 s (both of those: 8 steps) on 16 vCPUs, summing to 95 s.", "Together these used 33 vCPU-minutes."]}}